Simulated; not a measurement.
{"material": "amorphous Si₈₅B₁₅ oxide", "family": "silicate glasses and oxynitrides", "design": {"base": "Si", "second": "B", "second_percent": 15, "third": null, "third_percent": 0, "fourth": null, "fourth_percent": 0, "nitrogen": 0}, "nominal_atomic_percent": {"B": 5.13, "O": 65.81, "Si": 29.06}, "method": "The learned potential PET-MAD-S 1.6 cooled 6 melts of about 100 atoms (starting temperature 4300 to 4500 K) at 120 K/ps, with its pressure corrected to DFT's, to 45% of their starting temperature, and then to 300 K in a few ps. r²SCAN+rVV10 then relaxed each glass's atoms and volume at 0 K. Springs kept the hot anions from pairing. So fast a quench leaves more disorder than a real glass has, and the composition may really crystallise or unmix. VASP then calculated the cells in r²SCAN+rVV10 at one k-point, without spin. A cell counts as relaxed if no force is over 0.15 eV/Å. A learned potential proposes how the ions follow a strain or a field, and directions in which it slides are pinned. That can leave one cell's modulus a fifth too high. The moduli are Voigt's averages, an upper bound. Neighbours are counted within 1.32 times the cation's usual distance to its three nearest anions, and their means are over the cations. The mean bond length averages each kind of bond's median. The formation energy is from the elements' crystals and molecules, whose runs had their own cutoff and k-meshes, with no correction. The electrons' responses are plain r²SCAN's. The spectrum is of independent electrons on a finer mesh, with the empty bands raised by HSE06's shift. Tauc's line is fitted where α is 30,000 to 200,000 per cm, and no gap is given where it ends well below the cells' lowest transitions. The index is at 633 nm, from ε∞ in a finite field, with that spectrum's dispersion.", "check_against_measurements": {"summary": "Against measurements on dense films and bulk glasses of oxides and oxynitrides, this method's mean error, and its root-mean-square error in a change, were: density 1% low and 5% (45 cases); Young's modulus 18% low and 21% (29 cases); index 1% high and 3% (34 cases); dielectric constant κ 3% low and 37% (76 cases); Tauc gap 13% low and 23% (31 cases, and 1 with no value). Over amorphous materials of all sorts, they were 1% high and 2% for 50 bond lengths, and 1% high and 13% for 53 coordination numbers. No formation energy or thermal conductivity was compared.", "properties": {"density": {"bar": "met", "least_change_taken_as_resolved": "12%"}, "Young's modulus": {"bar": "missed, with an error in a change of 21% (23% among films), against a bar of 11% and 64% for predicting no change", "least_change_taken_as_resolved": "26%"}, "refractive index": {"bar": "missed, with an error in a change of 4.1% among films, against a bar of 3.5% and 19% for predicting no change", "least_change_taken_as_resolved": "7%"}, "dielectric constant κ": {"bar": "missed, with an error in a change of 37% (45% among films), against a bar of 15% and 90% for predicting no change", "least_change_taken_as_resolved": "45%"}, "Tauc gap": {"bar": "missed, with an error in a change of 23%, against a bar of 9% and 39% for predicting no change", "least_change_taken_as_resolved": "26%"}, "mean bond length": {"bar": "missed, with an error in a change of 2.7% among films, against a bar of 2% and 22% for predicting no change", "least_change_taken_as_resolved": "4%"}, "mean coordination number": {"bar": "missed, with an error in a change of 13% (15% among films), against a bar of 10% and 69% for predicting no change", "least_change_taken_as_resolved": "17%"}}}, "density_g_per_cm3": {"mean": 2.126, "standard_error": 0.022, "cells": 6}, "youngs_modulus_gpa": {"mean": 53.6, "standard_error": 2.729, "cells": 6}, "refractive_index": {"mean": 1.447, "standard_error": 0.003, "cells": 4}, "static_dielectric_constant": {"mean": 3.577, "standard_error": 0.043, "cells": 4}, "tauc_gap_ev": {"mean": 8.479, "standard_error": 0.079, "cells": 4}, "mean_coordination": {"mean": 3.848, "standard_error": 0.014, "cells": 6}, "mean_bond_length_angstrom": {"mean": 1.591, "standard_error": 0.003, "cells": 6}, "formation_energy_ev_per_atom": {"mean": -2.917, "standard_error": 0.007, "cells": 6}, "reuss_lower_bound_on_youngs_modulus_gpa": 43.15, "neighbours": {"B": {"O": {"number": 2.967, "median_distance_angstrom": 1.37}}, "O": {"B": {"number": 0.226, "median_distance_angstrom": 1.37}, "Si": {"number": 1.771, "median_distance_angstrom": 1.619}}, "Si": {"O": {"number": 4.0, "median_distance_angstrom": 1.619}}}, "spectrum": {"note": "Near and below the gap it includes the defect states that so fast a quench leaves.", "photon_energy_ev": [7.5, 8.0, 8.5, 9.0, 9.5, 10.0, 10.5, 11.0, 11.5], "epsilon_2": [0.001, 0.011, 0.046, 0.138, 0.446, 0.939, 1.166, 1.454, 1.75]}, "notes_on_the_results": {"remarks": ["HSE06's highest filled and lowest empty levels at Γ, which may be a defect's, lie 7.42, 7.22, 7.20, 7.33 eV apart in the cells. It puts the six levels on each side of the gap 1.14 eV further apart, on average, than r²SCAN does.", "Tauc's line is fitted to the cells' mean r²SCAN spectrum of independent electrons, raised by that much, where α is 30,000 to 200,000 cm⁻¹. α first reaches 10,000 cm⁻¹ at 8.45 eV and 100,000 cm⁻¹ at 9.45 eV.", "The cells' own indices are 1.446, 1.444, 1.454, 1.443, and those cells' mean density is 2.108 g/cm³."]}, "run_times": ["melt and quench on the learned potential PET-MAD-S 1.6, 2 runs (102 atoms): 2,970 to 3,012 s each on 4 vCPUs (Intel Xeon).", "r²SCAN+rVV10 relaxation in VASP, 6 runs (97 to 102 atoms): 236 to 452 s each on 16 vCPUs (AMD EPYC, Intel Xeon).", "r²SCAN response to a field in VASP, 4 runs (97 to 102 atoms): 976 to 2,209 s each on 16 vCPUs (AMD EPYC).", "r²SCAN response to a field in VASP (again, by damped steps, as the Born charges had missed their sum rule), 4 runs (97 to 102 atoms): 1,609 to 3,538 s each on 16 vCPUs (AMD EPYC, Intel Xeon).", "r²SCAN+rVV10 force constants in VASP, 4 runs (97 to 102 atoms): 440 to 797 s each on 16 vCPUs (AMD EPYC, Intel Xeon).", "r²SCAN+rVV10 elastic constants in VASP, 6 runs (97 to 102 atoms): 804 to 1,221 s each on 16 vCPUs (AMD EPYC, Intel Xeon).", "HSE06 levels in VASP, 4 runs (97 to 102 atoms): 103 to 170 s each on 16 vCPUs (AMD EPYC, Intel Xeon).", "r²SCAN optical spectrum in VASP, 4 runs (97 to 102 atoms): 364 to 620 s each on 16 vCPUs (AMD EPYC).", "melt and quench on the learned potential PET-MAD-S 1.6 (with VASP's single points, to correct its pressure), 4 runs (97 to 102 atoms): 2,689 to 2,757 s each on 4 vCPUs (Intel Xeon)."]}